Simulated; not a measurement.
{"formula": "SrPd4Bi2", "space_group": "P4_2/mnm", "property": "plasma frequency and Fermi velocity", "method": {"name": "r²SCAN", "program": "The DFT code and BoltzTraP2 26.3.1", "known_error": "In our tests on 28 metals, its plasma frequencies missed the measured ones by 13% in the median and were mostly too high, most of all in the magnets Fe and FeSn, at 1.7 and 2.6 times the measured."}, "notes": ["BoltzTraP2 interpolated the bands from 190 irreducible k-points. The sums over the Fermi surface are at 300 K, without spin–orbit coupling. The plasma frequency is Drude's, unscreened. All electrons are taken to have one mean free path λ, which isn't calculated. Correlations that make electrons heavier are left out."], "structure": {"cell": {"a": 8.326, "c": 4.332}, "sites": [["Sr", "2a", 0, 0, 0], ["Pd", "8i", 0.1422, 0.5918, 0], ["Bi", "4f", 0.2823, 0.2823, 0]], "relaxed_in": "r²SCAN", "starting_structure": "a calculated one from the Alexandria database"}, "values": {"plasma_frequency_eV": 3.31, "rms_fermi_velocity_1e5_m_per_s": 4.79, "resistivity_times_mean_free_path_1e-16_ohm_m2": 23.1, "lowest_plasma_frequency_eV": 2.67, "highest_plasma_frequency_eV": 4.31, "resistivity_times_mean_free_path_along_best_axis_1e-16_ohm_m2": 14.8, "resistivity_times_mean_free_path_along_worst_axis_1e-16_ohm_m2": 32.2}, "ground_state": {"method": "r²SCAN", "program": "dft", "energy_above_hull_meV_per_atom": 37, "magnetic_order": "none"}, "notes_on_the_results": {"notes": ["The plasma frequency is 2.67 eV in the ab plane and 4.31 along c, with a root mean square of 3.31. On their own k-mesh, these sums have 0.39 states per eV and atom at the Fermi level.", "The resistivity times λ is 32.2 × 10⁻¹⁶ Ω m² in the ab plane and 14.8 along c, with a harmonic mean of 23.1.", "The remaining notes are on the crystal's structure and ground state.", "Another structure of this formula, one built by analogy with a form of BaPd₄Bi₂, in space group I4/mcm, lies 31 meV per atom below the crystal."]}, "run_times": {"this_property": ["r²SCAN single point with band energies, 5 runs (14 atoms, 160 k-points): from 15 s (bands at 36 k-points) to 42 s (bands at 320 k-points) on 16 vCPUs, summing to 2.0 min.", "BoltzTraP2, band interpolation and Boltzmann transport, 3 runs (14 atoms, 9 bands): from 3 s (36 irreducible k-points) to 4 s (190 irreducible k-points) on 4 vCPUs (Intel Xeon), summing to 10 s.", "Together these used 33 vCPU-minutes."]}}